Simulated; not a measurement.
{"material": "amorphous SiO₂/largely crystalline HfO₂ with an oxide layer of C, at 10.9×10¹⁴ cations/cm²", "family": "thinner and thicker dipole layers between amorphous silica and largely crystalline hafnia", "design": {"dopant": "C", "codopant": null, "share": 50, "cations": 12}, "added_cations_1e14_per_cm2": {"C": 10.88}, "method": "Learned potentials made this structure. NEP89 quenched the two films, and PET-MAD relaxed them, and then, with every mass set to 25 u, melted the middle of the stack at 5000 K, held it at 3200 K for 4.5 ps, cooled it to 1400 K in 9 ps and then to 100 K, and relaxed it. r²SCAN at 500 eV (PAW, Γ point, dipole correction) then relaxed it for up to 12 steps, towards 0.12 eV/Å. Atoms tagged 0 stayed where the potentials put them, and those tagged 2 moved as one body. The undoped stacks' and crystalline oxides' values were calculated beforehand in the DFT code, with the same PAW files. A threshold shift is the vacuum step of a blank, which is the same stack with a layer of HfO₂, less this stack's. In trials with C alone, at eight cations a cell, no chain of bonds joined the silica to the hafnia in 12 of 16 cells. The shift of such a cell is that of two separate faces with the oxide between them, and not of a bonded gate stack. About half of the carbon was free CO₂. The blank's layer has as many cations as this one. What HSE06 adds to the blank is taken from a blank with eight. No cell was tested for whether bonds still join the silica to the hafnia.", "check_against_measurements": "At this dose the method failed its check. With La, Al and Y, mean shifts from the blank were 0.37 V off, where predicting no shift gives 0.29, though the three came out in the measured order. From the stack with no layer, which wasn't the check's zero, they were 0.20 V off. The measured values were interpolated or scaled from other doses, and the other elements and quantities are unchecked at this one. No measured shift was compared for C.", "limits": "There is no silicon channel, gate metal or fixed charge, and the layer was put at the interface by hand. The potentials have no explicit long-range electrostatics. PET-MAD's energies favour large dipoles more than r²SCAN's do, so it probably exaggerates differences between layers. The slab's free faces can set its gap. The melt's height is fixed by an assumed volume for each oxide, which the added thickness mostly repeats.", "note": "This is one small glass. Its step scatters from glass to glass by 0.6 to 1.2 V, depending on the layer, so only the mean of many is a prediction. A state's shares are as the DFT code divides it among the atoms, and another division would give other shares.", "zero_of_the_shifts": "The blank only adds HfO₂ to HfO₂, which should shift nothing, yet its vacuum step lies 0.41 ± 0.05 V from that of the stack with no layer, for an unknown cause. So the zero of these shifts is unsure by about that much, and those from the blank were mostly more negative than the measured ones.", "r2SCAN": {"vacuum_step_hafnia_less_silica_eV": -3.651, "slab_gap_eV": 0.398, "highest_filled_state_shares": {"O": 0.94, "Si": 0.06, "Hf": 0.0, "C": 0.0}, "lowest_empty_state_shares": {"O": 0.4, "Si": 0.0, "Hf": 0.6, "C": 0.0}, "threshold_shift_V": 2.312, "largest_force_left_eV_per_angstrom": 1.518, "dopants": {"C": {"effective_coordination_number": 2.1, "oxygen_bond_angstrom": 1.18, "share_of_its_oxygens_on_Si": 0.04, "share_of_its_oxygens_on_Hf": 0.2}}, "Si_O_Si_bridges": 47, "oxygens_on_one_Si": 2, "O_O_bonds": 0}, "structure_from_the_learned_potentials": {"cell_angstrom": [10.5, 10.5, 32.0], "elements": "O O O O O O O O O O Si O O Si O Si O Si Si Si O O Si O Si Si O O O O O O O O O Si Si Si Si O O O O Si Si Si Si O O O O O O Si O Si Si Si O Si Si O O O Si O O O O O O O Hf O O Hf O O O Hf Hf O Hf O Hf Hf Hf Hf O Hf O O Hf O O O Hf Hf Hf O O O O O O O O O O O O Hf Hf O Hf Hf O O O Hf O O Hf O O O O O Hf O O O O O O Hf O O Hf O O O O Hf C C C C C O O O C O O C C O O O O O O O C C O O C O O O O C O O O O O O", "tags": "000000101001100110010111001110000001011111110011010100101011101010111111111211222211112211212122112222211112221211221211111121212122122122112222111111111111111111111111111111111111", "positions_angstrom": [[5.554, 1.892, 6.141], [6.562, 4.452, 5.632], [10.26, 9.547, 7.578], [0.335, 1.472, 8.697], [4.855, 10.169, 7.505], [3.696, 0.195, 5.164], [3.926, 9.465, 15.492], [0.95, 10.071, 5.251], [0.727, 8.659, 12.648], [6.982, 8.707, 7.606], [5.445, 3.518, 6.435], [3.029, 7.494, 13.292], [4.76, 0.818, 11.199], [2.313, 3.588, 6.068], [0.058, 5.784, 7.843], [3.323, 7.158, 9.19], [6.168, 9.379, 17.58], [0.138, 5.9, 6.229], [1.889, 1.726, 8.3], [4.231, 7.619, 12.205], [4.656, 7.613, 8.41], [2.697, 5.627, 9.02], [1.432, 7.494, 13.495], [8.079, 3.94, 9.625], [2.177, 0.62, 5.624], [10.296, 10.442, 8.906], [7.133, 4.476, 12.05], [2.257, 10.488, 11.732], [8.299, 2.168, 11.465], [8.821, 9.131, 5.547], [3.919, 3.954, 5.977], [5.776, 3.847, 8.025], [0.394, 7.495, 5.879], [2.238, 0.575, 7.233], [6.264, 9.827, 5.365], [5.732, 10.042, 11.343], [7.304, 8.705, 5.992], [3.185, 1.202, 11.181], [1.151, 6.293, 8.945], [0.613, 6.17, 13.081], [8.826, 0.21, 9.62], [6.096, 5.58, 9.944], [3.526, 7.546, 10.746], [3.178, 3.91, 12.426], [7.601, 5.665, 6.075], [6.919, 4.729, 8.829], [8.577, 0.615, 11.192], [5.023, 9.021, 12.39], [7.612, 5.646, 7.697], [4.531, 4.138, 11.508], [9.173, 5.46, 5.628], [9.947, 0.266, 12.013], [2.057, 3.175, 7.616], [10.387, 9.056, 6.035], [0.608, 9.602, 10.028], [5.102, 0.3, 6.021], [5.763, 5.158, 11.494], [5.566, 8.991, 8.371], [0.397, 6.237, 10.372], [0.766, 9.891, 11.615], [8.335, 3.744, 11.232], [7.103, 7.134, 5.538], [5.36, 6.476, 12.337], [1.957, 2.213, 5.202], [0.541, 5.295, 11.702], [1.336, 4.87, 5.718], [5.841, 9.368, 9.882], [9.744, 4.341, 11.733], [2.918, 2.318, 12.281], [1.876, 7.761, 8.631], [2.79, 1.586, 9.639], [7.254, 10.366, 11.774], [4.825, 2.878, 21.559], [8.686, 9.987, 15.041], [8.276, 6.906, 23.135], [1.332, 7.17, 25.303], [6.513, 9.293, 21.141], [8.356, 4.391, 22.985], [8.332, 5.804, 26.779], [10.082, 4.504, 26.408], [4.834, 1.92, 25.306], [4.834, 5.801, 26.775], [10.11, 5.575, 22.654], [8.317, 1.66, 23.184], [1.33, 2.932, 21.501], [8.161, 8.002, 21.442], [6.58, 9.753, 26.405], [6.585, 4.508, 26.406], [1.34, 1.636, 23.149], [6.576, 0.227, 22.658], [6.58, 8.281, 25.013], [1.301, 4.36, 22.954], [1.331, 1.919, 25.307], [1.372, 6.888, 23.039], [1.331, 8.61, 26.828], [8.33, 0.551, 26.783], [4.841, 8.133, 21.552], [10.105, 0.383, 22.751], [10.08, 9.755, 26.406], [3.083, 3.03, 25.022], [10.082, 3.031, 25.02], [8.329, 8.61, 26.825], [4.835, 3.361, 26.833], [3.181, 9.255, 21.116], [1.11, 9.618, 22.395], [4.871, 6.874, 23.173], [4.838, 4.32, 22.991], [4.828, 0.551, 26.778], [10.082, 8.28, 25.016], [3.082, 8.282, 25.016], [3.084, 4.023, 21.2], [8.331, 7.169, 25.301], [3.084, 5.448, 22.713], [8.132, 2.938, 15.006], [4.831, 7.169, 25.302], [3.083, 4.504, 26.408], [3.088, 1.576, 21.209], [1.333, 5.8, 26.776], [8.58, 8.749, 19.266], [6.564, 5.443, 22.709], [10.067, 4.13, 21.149], [2.344, 6.59, 16.488], [1.552, 7.955, 21.157], [7.388, 2.203, 18.466], [8.333, 3.362, 26.833], [8.51, 9.637, 22.576], [10.079, 5.752, 24.821], [6.592, 4.034, 21.171], [8.332, 1.918, 25.308], [4.841, 1.624, 23.143], [1.331, 3.358, 26.836], [3.074, 0.503, 24.822], [6.552, 6.785, 21.162], [3.082, 5.754, 24.822], [10.078, 0.502, 24.823], [3.037, 0.186, 22.615], [4.831, 8.609, 26.829], [6.579, 0.503, 24.822], [8.335, 2.947, 21.58], [4.816, 9.615, 22.971], [1.329, 0.55, 26.78], [6.584, 5.753, 24.818], [6.585, 3.032, 25.019], [3.08, 9.756, 26.406], [5.477, 8.818, 18.31], [1.574, 7.456, 16.252], [4.534, 10.348, 15.044], [1.18, 8.094, 18.578], [8.229, 6.826, 15.403], [0.234, 0.574, 15.082], [1.922, 4.52, 11.558], [10.037, 1.617, 21.193], [5.546, 5.175, 18.361], [1.402, 2.806, 19.175], [4.793, 8.249, 19.063], [6.305, 1.826, 18.637], [2.136, 2.447, 18.333], [6.223, 6.019, 17.953], [9.186, 4.464, 17.692], [7.613, 6.468, 14.492], [0.837, 9.058, 19.342], [1.014, 8.313, 17.254], [5.155, 0.732, 14.63], [8.845, 7.169, 16.328], [10.027, 3.918, 17.106], [8.963, 9.64, 18.608], [1.618, 7.045, 19.089], [10.026, 7.139, 21.207], [9.711, 0.034, 15.044], [3.229, 6.763, 21.2], [2.852, 2.087, 17.518], [3.286, 4.482, 13.887], [5.222, 1.457, 18.825], [7.12, 3.289, 15.451], [6.614, 1.6, 21.229], [4.872, 4.331, 18.788], [0.369, 3.362, 16.539], [6.13, 3.635, 15.945], [9.279, 0.029, 17.962], [1.08, 7.868, 15.105]]}, "structure_after_r2SCAN": {"cell_angstrom": [10.5, 10.5, 32.0], "elements": "O O O O O O O O O O Si O O Si O Si O Si Si Si O O Si O Si Si O O O O O O O O O Si Si Si Si O O O O Si Si Si Si O O O O O O Si O Si Si Si O Si Si O O O Si O O O O O O O Hf O O Hf O O O Hf Hf O Hf O Hf Hf Hf Hf O Hf O O Hf O O O Hf Hf Hf O O O O O O O O O O O O Hf Hf O Hf Hf O O O Hf O O Hf O O O O O Hf O O O O O O Hf O O Hf O O O O Hf C C C C C O O O C O O C C O O O O O O O C C O O C O O O O C O O O O O O", "tags": "000000101001100110010111001110000001011111110011010100101011101010111111111211222211112211212122112222211112221211221211111121212122122122112222111111111111111111111111111111111111", "positions_angstrom": [[5.554, 1.892, 6.141], [6.562, 4.452, 5.632], [10.26, 9.547, 7.578], [0.335, 1.472, 8.697], [4.855, 10.169, 7.505], [3.696, 0.195, 5.164], [3.464, 10.145, 14.867], [0.95, 10.071, 5.251], [0.809, 8.595, 12.535], [6.982, 8.707, 7.606], [5.445, 3.518, 6.435], [3.138, 7.532, 13.284], [4.787, 0.785, 11.116], [2.313, 3.588, 6.068], [0.058, 5.784, 7.843], [3.336, 7.138, 9.198], [5.561, 8.885, 16.853], [0.138, 5.9, 6.229], [1.889, 1.726, 8.3], [4.333, 7.616, 12.184], [4.656, 7.613, 8.41], [2.71, 5.607, 9.028], [1.548, 7.435, 13.352], [8.044, 3.907, 9.634], [2.177, 0.62, 5.624], [10.296, 10.442, 8.906], [6.863, 4.186, 12.025], [2.277, 10.542, 11.755], [8.487, 2.17, 11.455], [8.821, 9.131, 5.547], [3.919, 3.954, 5.977], [5.776, 3.847, 8.025], [0.394, 7.495, 5.879], [2.238, 0.575, 7.233], [6.264, 9.827, 5.365], [5.783, 10.041, 11.309], [7.304, 8.705, 5.992], [3.228, 1.234, 11.173], [1.164, 6.261, 8.944], [0.682, 6.135, 13.032], [8.84, 0.177, 9.635], [6.109, 5.57, 9.956], [3.58, 7.528, 10.754], [3.025, 3.948, 12.448], [7.601, 5.665, 6.075], [6.919, 4.729, 8.829], [8.636, 0.602, 11.196], [5.115, 9.028, 12.396], [7.612, 5.646, 7.697], [4.238, 4.374, 11.389], [9.173, 5.46, 5.628], [9.994, 0.207, 12.021], [2.057, 3.175, 7.616], [10.387, 9.056, 6.035], [0.67, 9.626, 9.991], [5.102, 0.3, 6.021], [5.637, 5.118, 11.454], [5.566, 8.991, 8.371], [0.415, 6.168, 10.371], [0.826, 9.878, 11.573], [8.223, 3.727, 11.24], [7.103, 7.134, 5.538], [5.451, 6.466, 12.338], [1.957, 2.213, 5.202], [0.427, 5.222, 11.693], [1.336, 4.87, 5.718], [5.91, 9.325, 9.881], [9.456, 4.573, 11.836], [3.127, 2.321, 12.322], [1.876, 7.741, 8.676], [2.779, 1.617, 9.655], [7.283, 10.42, 11.776], [4.644, 2.239, 20.934], [8.483, 10.081, 14.578], [8.093, 6.26, 22.505], [1.166, 6.511, 24.668], [6.361, 8.646, 20.537], [8.17, 3.74, 22.32], [8.166, 5.145, 26.143], [9.917, 3.846, 25.772], [4.669, 1.262, 24.67], [4.669, 5.142, 26.14], [9.927, 4.915, 22.016], [8.16, 1.023, 22.538], [1.163, 2.302, 20.829], [7.999, 7.353, 20.801], [6.415, 9.095, 25.77], [6.419, 3.849, 25.77], [1.176, 1.029, 22.507], [6.432, -0.421, 22.02], [6.415, 7.622, 24.378], [1.131, 3.722, 22.288], [1.166, 1.26, 24.672], [1.186, 6.232, 22.459], [1.165, 7.951, 26.193], [8.164, -0.107, 26.147], [4.657, 7.502, 20.906], [9.948, -0.242, 22.114], [9.914, 9.096, 25.77], [2.917, 2.372, 24.386], [9.917, 2.372, 24.384], [8.163, 7.952, 26.19], [4.67, 2.702, 26.197], [2.992, 8.648, 20.524], [0.988, 8.988, 21.963], [4.696, 6.224, 22.529], [4.658, 3.67, 22.37], [4.663, -0.107, 26.142], [9.917, 7.622, 24.38], [2.916, 7.623, 24.38], [2.935, 3.401, 20.544], [8.166, 6.51, 24.665], [2.913, 4.813, 22.067], [8.299, 2.601, 14.422], [4.666, 6.51, 24.666], [2.918, 3.846, 25.772], [2.926, 0.946, 20.568], [1.167, 5.141, 26.141], [8.274, 7.968, 18.571], [6.378, 4.798, 22.06], [9.886, 3.508, 20.499], [2.969, 7.509, 16.284], [1.333, 7.389, 20.661], [7.585, 2.344, 18.173], [8.167, 2.703, 26.197], [8.385, 8.996, 21.907], [9.914, 5.093, 24.185], [6.38, 3.397, 20.522], [8.167, 1.26, 24.672], [4.673, 0.976, 22.511], [1.166, 2.7, 26.2], [2.909, -0.156, 24.186], [6.386, 6.145, 20.533], [2.916, 5.095, 24.186], [9.912, -0.156, 24.187], [2.889, -0.432, 22.0], [4.666, 7.95, 26.194], [6.414, -0.156, 24.186], [8.161, 2.303, 20.9], [4.663, 8.975, 22.334], [1.163, -0.108, 26.144], [6.418, 5.094, 24.183], [6.419, 2.373, 24.383], [2.915, 9.098, 25.771], [5.086, 8.225, 17.678], [1.859, 7.864, 16.022], [4.39, 10.789, 14.54], [0.971, 8.074, 18.216], [8.338, 7.105, 14.886], [0.076, 0.477, 15.001], [1.613, 4.173, 11.584], [9.879, 0.999, 20.562], [4.8, 5.166, 16.806], [1.158, 2.242, 18.515], [4.634, 7.588, 18.564], [6.457, 2.034, 18.121], [1.856, 1.844, 17.652], [5.442, 5.985, 16.293], [9.287, 4.708, 16.345], [8.029, 6.653, 13.873], [0.436, 8.799, 19.137], [1.025, 8.565, 17.008], [5.329, 0.934, 14.255], [8.625, 7.547, 15.939], [10.213, 4.096, 16.007], [8.461, 9.001, 18.033], [1.421, 6.946, 18.54], [9.863, 6.469, 20.602], [9.537, 0.026, 14.765], [2.999, 6.16, 20.598], [2.529, 1.441, 16.822], [3.084, 4.606, 13.842], [5.334, 1.725, 18.113], [7.296, 3.012, 14.832], [6.448, 0.948, 20.601], [4.2, 4.363, 17.394], [0.637, 3.477, 15.706], [6.311, 3.404, 15.295], [8.6, -0.483, 17.516], [1.139, 7.79, 14.967]]}, "run_times": ["melt and quench of 2 cells with the learned potential PET-MAD, 64 runs (180 atoms): 2,877 to 6,051 s each on 4 vCPUs (AMD EPYC, Intel Xeon).", "r²SCAN relaxation, 117 runs (180 atoms): 285 to 1,718 s each on 16 vCPUs (AMD EPYC, Intel Xeon).", "HSE06 single point, 3 runs (180 atoms): 545 to 676 s each on 16 vCPUs (AMD EPYC).", "r²SCAN relaxation, 4 runs (180 atoms): 902 to 1,943 s each on 16 vCPUs (AMD EPYC, Intel Xeon)."]}